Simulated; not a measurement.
{"property": "adsorption energy", "adsorbate": "CO2", "adsorbate_name": "carbon dioxide", "adsorbate_formula": "CO2", "surface": "bare monoclinic HfO₂(001)", "series": ["Adsorption of oxidants on bare monoclinic HfO₂(001), changing the oxidant", "Adsorption of CO2 on monoclinic HfO₂(001), changing how the surface is ended"], "definition": "The energy of the slab with one adsorbate, less those of the relaxed clean slab and the free adsorbate, so that a negative one means binding. It has no zero-point, thermal or spin–orbit term.", "method": "Plane-wave PAW DFT, with a dipole correction and Gaussian smearing of 0.01 eV, extrapolated to none. r²SCAN+rVV10 relaxed the slabs at a cutoff of 570 eV with the Γ point. rev-vdW-DF2, RPBE-D3, HSE06-D3 and ωB97M-V are self-consistent single points on those structures, at 510 eV (570 for ωB97M-V). D3 is the dftd3 library's, with zero damping for RPBE and Becke–Johnson damping for HSE06. The free adsorbate is in a box, at Γ. The DFT code's cutoffs are the middle of a smooth edge, and its single points have its search for lower electronic states. The slab's runs have no spin, and that with the adsorbate was tested for a magnetic state.", "slab": "The slab was cut from the bulk crystal, with 4 trilayers, of which the lowest is held. Its back is bare and relaxed. Its cell has 64 O and 32 Hf, and one adsorbate on one side, which is 0.95 per nm².", "search": "The learned potential PET-MAD with D3 proposed poses from 80 starts and 24 further moves. DFT took a few steps in 9 trials, and went on to relax 4. The search was for the whole molecule, and didn't look for its reactions, whose products may lie much lower. Starts were put in contact, so a barrier may lie between the gas and a structure here.", "known_errors": "Against 25 measured energies of small molecules on bare MgO, TiO₂ and ZnO, r²SCAN+rVV10 passed our check. It missed them by 0.12 eV on average (20% of their mean), always binding too strongly, and changes between like cases by 0.08 eV (23%). The other methods' errors in the energies were 9% in rev-vdW-DF2, 17% in RPBE-D3, 24% in HSE06-D3 and 19% in ωB97M-V. In 76 adsorptions of molecules on silicon and, less often, its oxide and nitride, mostly weak ones, the mean differences from our values corrected to CCSD(T) were 8% (0.05 eV) for r²SCAN+rVV10, 10% for rev-vdW-DF2, 12% for ωB97M-V, 15% for RPBE-D3 and 17% for HSE06-D3. In 70 random cases, two searches that were at least as thorough as this one differed by over 0.05 eV in five (by up to 1.2 eV, or about 50%), and in a sixth only one of them found a minimum with the molecule whole. So a lower structure is missed in a few per cent or more. In 25 cases, 1.3 to 2 times the area moved the energy by 0.02 eV on average (1%), and 0.19 at most. In 27 cases on nine crystalline faces, a slab half as thick again moved it by 0.01 eV on average (1%) and 0.08 at most, but on rutile TiO₂(110) the thickness moved it by up to 0.3 eV (12%).", "notes": ["The energies here count from a higher, metastable form."], "adsorption_energy_eV": {"r²SCAN+rVV10": -2.3, "rev-vdW-DF2": -1.85, "RPBE-D3": -1.24, "HSE06-D3": -2.27, "ωB97M-V": -2.34}, "agreement": "The 5 functionals agree on the sign. They span 1.10 eV, or 48% of r²SCAN+rVV10's value.", "log10_of_the_desorption_rate_per_s": {"about": "Only an estimate, which takes the binding energy for the barrier. Its prefactor of 1e16 per second is assumed, and could be off by two or three powers of ten. Each 0.1 eV of error in the energy is about another, and r²SCAN+rVV10 mostly binds too strongly, so the true rate is probably higher, and may lie outside the range. A reaction may come first.", "150 °C": {"r²SCAN+rVV10": -11, "range_over_the_functionals": [-12, 1]}, "300 °C": {"r²SCAN+rVV10": -4, "range_over_the_functionals": [-5, 5]}}, "in_r²SCAN+rVV10": {"geometry": {"about": "A bond here is a distance within 0.4 Å of the sum of two covalent radii, or 0.3 Å with H.", "binding": "1 of its O is bonded to 2 Hf of the surface; 1 of its O is bonded to 1 Hf of the surface; its C is bonded to 1 Hf and 1 O of the surface.", "bonds_to_the_surface": {"adsorbate O (which had bonds to 1 C) to surface Hf (which had bonds to 6 O)": {"ang": [2.28], "bond_index_ICOBI": [0.34]}, "adsorbate O (which had bonds to 1 C) to surface Hf (which had bonds to 5 O)": {"ang": [2.29, 2.3], "bond_index_ICOBI": [0.36, 0.31]}, "adsorbate C (which had bonds to 2 O) to surface O (which had bonds to 2 Hf)": {"ang": [1.3], "bond_index_ICOBI": [1.18]}, "adsorbate C (which had bonds to 2 O) to surface Hf (which had bonds to 5 O)": {"ang": [2.65], "bond_index_ICOBI": [0.04]}}, "height_of_its_lowest_O_over_the_outermost_O_ang": 0.37, "its_most_changed_bonds_free_and_adsorbed_ang": {"C–O": [[1.16, 1.307], [1.16, 1.251]]}, "angles_free_and_adsorbed_deg": {"at its bonded C": [[180.0], [128.7]]}, "largest_move_in_the_slab_but_for_H_ang": {"O": 0.51}, "shortest_distance_to_its_periodic_images_ang": 8.52}, "parts_of_the_energy_eV": {"straining_the_slab": 2.3, "straining_the_adsorbate": 2.77, "joining_the_two_in_those_shapes": -7.37}, "rVV10's_term_within_the_whole_eV": -0.29, "bader_charges_e": {"net_on_the_adsorbate's_atoms": -0.22, "at_its_closest_bonds_before_and_after": {"surface Hf (which had bonds to 6 O)": [2.67, 2.71], "surface O (which had bonds to 2 Hf)": [-1.32, -1.28], "adsorbate O (which had bonds to 1 C)": [-1.17, -1.29], "adsorbate C (which had bonds to 2 O)": [2.34, 2.33]}}, "dipole_of_the_free_adsorbate_debye": 0.0, "shift_of_the_vacuum_level_on_adsorption_eV": 0.12, "vibrations": {"about": "Harmonic and unscaled. The slab is fixed but for atoms bonded to the adsorbate (unless 6.5 or more times as heavy as their partner), so some modes are partly the slab's. The zero-point change is with all of it fixed. The adsorbed list has only modes with over 12% of their kinetic energy on the adsorbate. Modes against the surface are rough, and those under 100 cm⁻¹ aren't listed.", "free_per_cm": [2416, 1361, 668, 668], "adsorbed_per_cm": [1587, 1366, 1073, 842, 766, 681, 305, 276, 264, 210, 201, 165], "change_of_zero_point_energy_on_adsorption_eV": 0.08}, "other_relaxed_structures": [{"binding": "Its C is bonded to 1 Hf and 1 O of the surface; 2 of its O are each bonded to 2 Hf of the surface. Within the slab 1 Hf–O bond opened.", "closest_bonds": ["adsorbate C (which had bonds to 2 O) to surface O (which had bonds to 2 Hf), 1.25 Å", "adsorbate O (which had bonds to 1 C) to surface Hf (which had bonds to 6 O), 2.28 Å"], "energy_from_the_same_zero_eV": -2.3}, {"binding": "2 of its O are each bonded to 1 Hf of the surface; its C is bonded to 1 Hf and 1 O of the surface. Within the slab 2 Hf–O bonds opened and 2 Hf–O bonds formed.", "closest_bonds": ["adsorbate O (which had bonds to 1 C) to surface Hf (which had bonds to 6 O), 2.09 Å", "adsorbate O (which had bonds to 1 C) to surface Hf (which had bonds to 5 O), 2.22 Å"], "energy_from_the_same_zero_eV": -2.14}], "structure": {"about": "In Å, from the slab's nearest atom, with z along the outward normal.", "cell_ang": [[10.179, 0.0, 0.0], [0.0, 10.368, 0.0], [0.0, 0.0, 27.0]], "adsorbate": ["O 2.05 0.58 0.45", "C 0.79 0.89 0.54", "O 0.27 1.95 0.95"], "nearest_atoms_of_the_slab": ["O 0.00 0.00 0.00", "Hf 1.72 -1.16 -0.99", "Hf -1.39 1.87 -0.62", "Hf 3.74 1.69 -0.65", "O -0.04 2.99 -1.48", "O 3.14 0.10 -1.94", "O 2.72 3.23 0.15", "O 2.69 -2.45 0.18", "O -2.62 3.05 0.25", "Hf 1.40 4.30 -0.89", "O 5.33 0.46 -0.10", "O 0.71 -0.10 -2.70", "O 2.68 2.63 -2.38", "O -2.11 0.28 -1.74", "O 0.08 -2.25 -1.49", "O 0.20 5.63 -0.05"]}}, "orbital_levels_from_the_vacuum_eV": {"about": "A thin slab's edges differ from a thick crystal's, and may be those of either face. An empty level within 1.2 eV of the vacuum is left out.", "r²SCAN+rVV10": {"clean_slab_over_the_whole_zone": {"highest_filled": -7.39, "lowest_empty": -3.16}, "free_adsorbate": {"highest_filled": -9.39}, "with_the_adsorbate_on_the_mesh": {"highest_filled": -7.47, "lowest_empty": -3.27, "shares_of_those_on_the_adsorbate": [0.01, 0.0]}}, "HSE06": {"clean_slab_over_the_whole_zone": {"highest_filled": -8.09, "lowest_empty": -2.76}, "free_adsorbate": {"highest_filled": -10.29}, "with_the_adsorbate_on_the_mesh": {"highest_filled": -8.19, "lowest_empty": -2.89, "shares_of_those_on_the_adsorbate": [0.01, 0.0]}}}, "runs_below": "They are those on the slab with its adsorbate, and any that ran out of memory. The references' had like inputs, and are left out with their warnings. The first steps were stopped after six on purpose, which the DFT code can call a failure.", "run_times": ["search for poses with the learned potential PET-MAD-S 1.6.0 and D3 (99 atoms): 818 s on 16 vCPUs (AMD EPYC).", "r²SCAN+rVV10 first steps from several poses in the DFT code, 3 runs (99 atoms): 88 to 865 s each on 8 vCPUs (AMD EPYC, Intel Xeon).", "r²SCAN+rVV10 relaxation, 4 runs (99 atoms): 73 to 306 s each on 8 vCPUs (Intel Xeon).", "r²SCAN+rVV10 forces at displaced structures, for vibrations, in the DFT code (99 atoms): 1,929 s on 8 vCPUs (Intel Xeon).", "r²SCAN+rVV10 single point, 3 runs (99 atoms): 158 to 224 s each on 8 vCPUs (AMD EPYC).", "rev-vdW-DF2 and RPBE single points (99 atoms): 50 s on 8 vCPUs (AMD EPYC).", "HSE06 single point (99 atoms): 429 s on 8 vCPUs (AMD EPYC).", "ωB97M-V single point (99 atoms): 3,034 s on 8 vCPUs (Intel Xeon)."]}